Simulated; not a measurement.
{"formula": "Na3Rh(NO2)6", "space_group": "R-3m", "property": "Seebeck coefficient against doping and temperature", "of": {"carriers": "holes"}, "method": {"name": "Boltzmann equation at a constant relaxation time, on HSE06's bands with spin–orbit coupling, as our own script fitted them to its levels and r²SCAN's", "program": "The DFT code and BoltzTraP2 26.3.1", "known_error": "In our only tests with gaps over 1 eV in r²SCAN, on three oxides and TiCoSb, whose gaps reach 2.2 eV, it fell short of all 14 measured coefficients, typically by a third."}, "notes": ["BoltzTraP2 interpolated the bands from 114 k-points that symmetry leaves distinct, and misses further points near the edges by about 1 meV.", "Each mass is that of one parabolic band with as many holes and the same conductivity or Seebeck coefficient.", "The values without an axis are for grains of all orientations side by side.", "While one sign of carrier conducts, the coefficient depends on how the relaxation time changes with energy, and not on its length. The second set of values has scattering in proportion to the density of states, which in doped crystals missed measurements by more, nearly always falling short, and sometimes had the wrong sign.", "Doping only moves the Fermi level in the static crystal's bands, which is crude at 10²¹ per cm³. Phonon drag and polarons are left out, and whether the crystal can be so doped or so heated isn't calculated.", "The remaining notes are on the crystal's structure and ground state.", "In our tests on compounds of Rh, Ir, Pd, Pt or Au with oxygen or a halogen, the gap in r²SCAN was typically 30 to 50% narrower than HSE06's, which may itself be too wide."], "caution": "Some of these results are doubtful; see the notes after them.", "structure": {"cell": {"a": 7.945, "c": 14.718}, "sites": [["Na", "3a", 0, 0, 0], ["Na", "6c", 0, 0, 0.2328], ["Rh", "3b", 0, 0, 0.5], ["N", "18h", 0.1259, 0.8741, 0.5773], ["O", "18h", 0.1244, 0.8756, 0.6607], ["O", "18h", 0.1283, 0.8717, 0.1291]], "relaxed_in": "r²SCAN", "starting_structure": "a measured one from the Crystallography Open Database"}, "values": {"net_doping_per_cm3": [1e+18, 1e+19, 1e+20, 1e+21], "seebeck_coefficient_microvolt_per_K": {"300 K": [739, 540, 342, 147], "600 K": [786, 587, 389, 188], "900 K": [806, 608, 409, 208]}, "seebeck_coefficient_with_scattering_by_density_of_states_microvolt_per_K": {"300 K": [690, 493, 300, 132], "600 K": [787, 589, 392, 201], "900 K": [821, 622, 424, 227]}, "seebeck_coefficient_by_axis_microvolt_per_K": {"a": {"300 K": [732, 534, 336, 140], "600 K": [781, 583, 384, 184], "900 K": [805, 607, 408, 208]}, "c": {"300 K": [748, 549, 351, 156], "600 K": [792, 593, 394, 193], "900 K": [808, 610, 411, 209]}}, "conductivity_over_relaxation_time_1e18_per_ohm_m_s": {"300 K": [0.011, 0.11, 1.1, 10], "600 K": [0.0087, 0.087, 0.87, 8.2], "900 K": [0.0073, 0.073, 0.73, 6.9]}, "conductivity_over_relaxation_time_by_axis_1e18_per_ohm_m_s": {"a": {"300 K": [0.0094, 0.094, 0.93, 8.6], "600 K": [0.0073, 0.073, 0.72, 6.7], "900 K": [0.006, 0.06, 0.6, 5.6]}, "c": {"300 K": [0.013, 0.13, 1.3, 13], "600 K": [0.012, 0.12, 1.2, 11], "900 K": [0.01, 0.099, 0.99, 9.4]}}, "fermi_level_below_the_valence_band_top_eV": {"300 K": [-0.15, -0.09, -0.03, 0.04], "600 K": [-0.37, -0.25, -0.13, 0.01], "900 K": [-0.59, -0.41, -0.23, -0.04]}, "conductivity_mass_in_electron_masses": {"300 K": [2.6, 2.6, 2.6, 2.8], "600 K": [3.2, 3.2, 3.2, 3.4], "900 K": [3.8, 3.8, 3.9, 4.1]}, "seebeck_mass_in_electron_masses": {"300 K": [6.7, 6.7, 6.6, 5.9], "600 K": [4.8, 4.8, 4.8, 4.3], "900 K": [3.8, 3.8, 3.7, 3.4]}, "highest_power_factor_over_relaxation_time_1e10_W_per_m_K2_s": {"300 K": 23, "600 K": 29, "900 K": 30}, "doping_at_that_power_factor_per_cm3": {"300 K": 7e+20, "600 K": 1e+21, "900 K": 1e+21}, "seebeck_coefficient_at_that_power_factor_microvolt_per_K": {"300 K": 176, "600 K": 192, "900 K": 208}, "gap_of_these_bands_eV": 4.4}, "ground_state": {"method": "r²SCAN", "program": "dft", "energy_above_hull_meV_per_atom": 65, "magnetic_order": "none"}, "notes_on_the_results": {"notes": ["The bands are r²SCAN's, corrected by a fit to HSE06's own levels at 36 k-points. Near the edges the fit misses a point that is left out of it by about 4 meV, on average.", "The bands have a gap of 4.40 eV, against a gap of 3.00 eV in r²SCAN with spin–orbit coupling.", "Within 0.3 eV of their top, the valence bands have maxima at the zone-boundary point k = (0, 0, 1.5) (one valley) and at the zone-boundary point k = (0, 0, 1.5) (one valley, 0.03 eV lower). Here k is in the reciprocal axes of the conventional cell. Valleys with a barrier of under 15 meV between them count as one.", "The highest power factor is sought among the dopings of 10¹⁷ to 10²¹ per cm³ that give the coefficient the carriers' own sign, and leave the Fermi level within 0.5 eV of the gap. At 900 K it is still rising at one of those limits."]}, "run_times": {"this_property": ["r²SCAN+SOC single point with band energies, 5 runs (22 atoms, 50 k-points): from 7 s (bands at 6 k-points) to 28 s (bands at 56 k-points) on 16 vCPUs, summing to 93 s.", "Gaussian-process model of a hybrid's correction to the bands, 3 runs: 1 to 2 s each on 4 vCPUs (Intel Xeon), summing to 4 s.", "HSE06+SOC single point with band energies, 4 runs (22 atoms, 3×3×3 k-mesh, light settings): from 84 s (bands at 6 k-points) to 2.2 min (bands at 9 k-points) on 32 vCPUs, summing to 6.5 min.", "BoltzTraP2, band interpolation and Boltzmann transport (22 atoms, 16 bands, 114 irreducible k-points): 4 s on 4 vCPUs (Intel Xeon).", "BoltzTraP2, band interpolation and search for valleys (22 atoms, 16 bands, 114 irreducible k-points): 2 s on 4 vCPUs (Intel Xeon).", "Together these used 3.9 vCPU-hours."]}}